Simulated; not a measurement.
{"formula": "Ge2SiO6", "space_group": "C2/c", "property": "surface energy and band edges", "of": {"face": "(1 0 0)", "termination": "half a plane of Ge2O2, with 2 O at 1.41 Å beneath it as cut"}, "method": {"name": "r²SCAN on a slab, with HSE06 for the band edges that are marked so", "program": "dft", "known_error": "In our tests on ten faces, ionisation energies were on average 0.4 eV off in HSE06 and 0.8 in r²SCAN, and up to 1.1 and 1.7 too low (MgO), and seven faces' affinities 0.3 and 0.4 eV off on average, and up to 0.9 and 1.2; the surface energy is untested."}, "notes": ["The band edges are the crystal's own, and leave out the face's states in the gap.", "The cut leaves half of one plane on each side, and a face that ends in a whole plane can have very different values.", "The cut breaks 6.9 Ge–O (1.74 Å) bonds per nm², for the two new faces together.", "The slab is bare and stoichiometric. A learned potential (PET-OMat) chose its cut and starting positions, from which r²SCAN relaxed it, with its middle held. A reconstruction may have been missed.", "The remaining notes are on the crystal's structure and ground state.", "The crystal's structure is within 0.1 Å of space group Ibam.", "The gap in r²SCAN is typically 20 to 30% too narrow, by our tests."], "caution": "Some of these results are doubtful; see the notes after them.", "structure": {"cell": {"a": 10.689, "b": 11.198, "c": 5.162, "beta": 118.77}, "sites": [["Ge", "8f", 0.2495, 0.0839, 0.378], ["Si", "4e", 0, 0.2509, 0.25], ["O", "8f", 0.0983, 0.3329, 0.537], ["O", "8f", 0.0989, 0.169, 0.1604], ["O", "8f", 0.2485, 0.0496, 0.7076]], "relaxed_in": "r²SCAN", "starting_structure": "a calculated one from the Alexandria database", "slab": {"atoms": 90, "thickness_A": 23.4, "surface_cell": {"a": 5.16, "b": 11.2, "gamma": 90.0}}}, "values": {"surface_energy_J_per_m2": 1.0, "ionisation_energy_eV": 7.99, "electron_affinity_eV": 3.32, "ionisation_energy_hse06_eV": 8.86, "electron_affinity_hse06_eV": 2.96, "gap_at_face_eV": 4.22, "empty_surface_states_below_conduction_bottom_eV": 0.44, "tensile_surface_stress_averaged_over_directions_N_per_m": -0.5, "outer_atoms_move_out_from_slab_middle_A": {"O": -0.17, "Ge": -0.86}}, "ground_state": {"method": "r²SCAN", "program": "dft", "energy_above_hull_meV_per_atom": 76, "magnetic_order": "none"}, "notes_on_the_results": {"notes": ["Relaxing forms new Ge–O bonds of 1.79 Å in place of severed ones.", "It moves O atoms by up to 2.3 Å, so the values are of a face that has rearranged, and may no longer end as it was cut.", "The surface energy isn't converged with thickness: a thinner slab gives 1.18 J/m².", "The gap at the face isn't converged with thickness: a thinner slab's is at most 3.87 eV.", "The surface stress isn't converged with thickness: a thinner slab gives 0.8 N/m."]}, "run_times": {"this_property": ["The learned potential PET-OMat, first guess at the structure, which DFT may not use (18 atoms): 9 s on 4 vCPUs (Intel Xeon).", "The learned potential PET-OMat, screening and relaxations of candidate slabs, 4 runs: from 2.8 min (at most 128 atoms, 1 face) to 15 min (at most 128 atoms, 13 faces) on 16 vCPUs, summing to 25 min.", "r²SCAN relaxation in a fixed cell (36 atoms, 12 k-points, cell with vacuum, 5 steps): 98 s on 4 vCPUs (AMD EPYC 7R43).", "r²SCAN single point, 3 runs: from 12 s (18 atoms, 48 k-points) to 31 s (36 atoms, 12 k-points, cell with vacuum) on 4 vCPUs (Intel Xeon), summing to 60 s.", "r²SCAN relaxation in a fixed cell, 5 runs (cell with vacuum): from 28 s (54 atoms, 8 k-points, 6 steps) to 83 s (90 atoms, 9 k-points, 10 steps) on 16 vCPUs (AMD EPYC), summing to 4.6 min.", "r²SCAN single point, 6 runs (cell with vacuum): from 14 s (54 atoms, 6 k-points) to 33 s (90 atoms, 8 k-points) on 16 vCPUs (AMD EPYC), summing to 2.3 min.", "r²SCAN single point, 2 runs: 14 s (36 atoms, 6 k-points, cell with vacuum) and 15 s (18 atoms, 54 k-points) on 4 vCPUs (AMD EPYC).", "r²SCAN single point with band energies, 3 runs (cell with vacuum): from 39 s (54 atoms, 12 k-points, bands at 29 k-points) to 71 s (90 atoms, 9 k-points, bands at 20 k-points) on 16 vCPUs (AMD EPYC), summing to 2.8 min.", "r²SCAN single point with band energies, 2 runs (18 atoms, bands at 1 k-point): 7 s (18 k-points) and 9 s (36 k-points) on 4 vCPUs (AMD EPYC).", "HSE06 single point with band energies (18 atoms, 18 k-points, bands at 1 k-point): 11 s on 16 vCPUs (AMD EPYC).", "HSE06 single point, 2 runs (6 k-points, cell with vacuum): 27 s (36 atoms) and 87 s (54 atoms) on 16 vCPUs (AMD EPYC).", "Together these used 10 vCPU-hours.", "These runs were for 3 cuts of its faces together."]}}